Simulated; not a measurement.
{"formula": "Ni2GeSe3", "space_group": "Imm2", "property": "orbital make-up of the electronic states", "method": {"name": "r²SCAN, with Löwdin's projections of the states", "program": "our DFT code", "known_error": "In our tests on 61 crystals, our DFT code and VASP agreed within 0.05 eV on a centre and 1 point on a share nine times in ten, but another choice of orbitals often changes a share by 10 to 60% of itself, and typically moves a centre by 0.1 eV, or by 0.3 for an early metal's d and 0.7 for a metal's p."}, "notes": ["Our DFT code projects the states on free atoms' orbitals, made orthogonal by Löwdin's method, and our own script averages over energy, so counts and shares are approximate.", "A shell's centre is the mean energy of the middle 80% of its filled states, over all its element's atoms, and its marks are the means around their 10% and 90% points. Its count includes its share of the bonds, so a formally empty shell has one too.", "Energies are from the Fermi level, and states are counted down to −12 eV, or −17 for Ge 4s, Ge 4p and Se 4p. A shell may have gaps between its marks, so its centre is a mean and needn't be a level. Weight in a distant band can pull a mark far out, and the centre too.", "Densities of states are of both spins, and are converged to about 5%, except beside narrow peaks and in dips. Those at the Fermi level are averaged over about 0.1 eV, so beside a steep edge they take in its tail.", "The rest of the states lies in shells that aren't named, such as most elements' outer s, or in no orbital, as between the atoms. Most metals' empty p shells aren't projected on, so their neighbours' counts and shares take in part of that weight.", "These states are calculated without spin–orbit coupling, which would split Se 4p.", "The remaining notes are on the crystal's structure and ground state.", "Without a U, r²SCAN can turn an insulating sulfide or selenide with moments into a metal, as r²SCAN did GaV₄S₈ in our tests, though most such metals had no gap in HSE06 either."], "caution": "The crystal's structure or ground state is in some doubt; see the notes after the results.", "values": {"filled_shells": {"Ni 3d": {"electrons_per_atom": 8.8, "centre_eV": -1.69, "lower_mark_eV": -4.0, "upper_mark_eV": -0.5}, "Ge 4s": {"electrons_per_atom": 1.6, "centre_eV": -8.77, "lower_mark_eV": -14.4, "upper_mark_eV": -1.9}, "Ge 4p": {"electrons_per_atom": 2.2, "centre_eV": null, "lower_mark_eV": null, "upper_mark_eV": -1.1}, "Se 4p": {"electrons_per_atom": 4.5, "centre_eV": -4.49, "lower_mark_eV": -6.7, "upper_mark_eV": -1.7}}, "states_at_the_fermi_level_per_eV_per_atom": 0.59, "mean_states_per_eV_per_atom_in_ranges_from_the_fermi_level": {"−1.5 to 0 eV": 1.06, "−0.3 to 0 eV": 0.74, "0 to 0.3 eV": 0.56, "0 to 1.5 eV": 0.44}, "shares_at_the_fermi_level_percent": {"Ni 3d": 60, "Se 4p": 28, "Ge 4p": 4, "Ge 4s": 1, "the rest": 6}, "states_at_the_fermi_level_per_eV_per_atom_of_its_element": {"Ni 3d": 1.05, "Ge 4s": 0.047, "Ge 4p": 0.15, "Se 4p": 0.33}}, "structure": {"cell": {"a": 3.846, "b": 11.54, "c": 5.512}, "sites": [["Ni", "4d", 0, 0.3344, 0], ["Ge", "2a", 0, 0, 0.0327], ["Se", "2b", 0, 0.5, 0.2327], ["Se", "4d", 0, 0.1814, 0.2719]], "relaxed_in": "r²SCAN", "starting_structure": "a calculated one from the Alexandria database"}, "ground_state": {"method": "r²SCAN", "program": "our DFT code", "energy_above_hull_meV_per_atom": 137, "magnetic_order": "antiferromagnetic", "kind_of_order_is_decided_in_this_method": false}, "notes_on_the_results": {"notes": ["Part of Ge 4p lies far down, among the s bands, which pull its lower mark down to −14.4 eV, and can pull its centre too, which comes out at −5.48 eV, so neither is given as a value.", "Within 1.5 eV of the Fermi level the density of states, per eV and atom and averaged over about 0.1 eV, is highest (2.10) at the lower end of that range. Within 1.5 eV of the Fermi level it is lowest (0.028) at the upper end of that range.", "The remaining notes are on the crystal's structure and ground state.", "The magnetic order is undecided, since the lowest states are too close to rank with confidence. Only some starts reach its moments, and DFT often gives such a metal moments that the real one lacks, so this one's may not be real."]}, "run_times": {"this_property": ["Our DFT code, r²SCAN single point with density of states (12 atoms, 189 k-points, 1,224-point k-mesh for the density of states, spin-polarised): 3.3 min on 16 vCPUs (Intel Xeon)."]}}